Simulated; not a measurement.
{"formula": "MnCoRhZn", "space_group": "F-43m", "property": "plasma frequency and Fermi velocity", "method": {"name": "r²SCAN", "program": "The DFT code and BoltzTraP2 26.3.1", "known_error": "In our tests on 28 metals, its plasma frequencies missed the measured ones by 13% in the median and were mostly too high, most of all in the magnets Fe and FeSn, at 1.7 and 2.6 times the measured."}, "notes": ["BoltzTraP2 interpolated the bands from 213 irreducible k-points. The sums over the Fermi surface are at 300 K, without spin–orbit coupling, averaged over magnetic domains. The plasma frequency is Drude's, unscreened. All electrons are taken to have one mean free path λ, which isn't calculated. Correlations that make electrons heavier are left out.", "These are the figures of the magnetic order that is given, and can change much with that order.", "The remaining notes are on the crystal's structure and ground state.", "r²SCAN puts the magnetic metals Cr, Fe and Co too low in energy beside many of their compounds, so one that has been made can seem unstable, most of all where that element is among its competing phases.", "r²SCAN can give a metal moments that are too large, or that the real one lacks, and can choose the wrong order."], "caution": "The crystal's structure or ground state is in some doubt; see the notes after the results.", "values": {"plasma_frequency_eV": 3.68, "rms_fermi_velocity_1e5_m_per_s": 4.34, "resistivity_times_mean_free_path_1e-16_ohm_m2": 16.8}, "structure": {"cell": {"a": 5.914}, "sites": [["Mn", "4a", 0, 0, 0], ["Co", "4c", 0.25, 0.25, 0.25], ["Rh", "4d", 0.75, 0.75, 0.75], ["Zn", "4b", 0.5, 0.5, 0.5]], "relaxed_in": "r²SCAN", "starting_structure": "a calculated one from the Open Quantum Materials Database"}, "ground_state": {"method": "r²SCAN", "program": "dft", "energy_above_hull_meV_per_atom": 91, "magnetic_order": "antiferromagnetic"}, "notes_on_the_results": {"notes": ["On their own k-mesh, these sums have 0.36 states per eV and atom at the Fermi level.", "The remaining notes are on the crystal's structure and ground state.", "In its magnetic order, a distortion strains the crystal by up to 1.3% and shifts atoms by up to 0.03 Å, which is averaged out in the structure that is given."]}, "run_times": {"this_property": ["r²SCAN single point with band energies, 3 runs (8 atoms, 864 k-points, spin-polarised): from 26 s (bands at 213 k-points) to 67 s (bands at 320 k-points) on 16 vCPUs (Intel Xeon), summing to 2.3 min.", "BoltzTraP2, band interpolation and Boltzmann transport, 2 runs (8 atoms, 12 bands): 6 s (98 irreducible k-points) and 7 s (213 irreducible k-points) on 4 vCPUs (AMD EPYC).", "Together these used 38 vCPU-minutes."]}}